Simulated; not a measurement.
{"formula": "CaO", "space_group": "Pm-3m", "property": "Seebeck coefficient against doping and temperature", "of": {"carriers": "holes"}, "method": {"name": "Boltzmann equation at a constant relaxation time, on HSE06's bands with spin–orbit coupling, as our own script fitted them to its levels and r²SCAN's", "program": "The DFT code and BoltzTraP2 26.3.1", "known_error": "In our only tests with gaps over 1 eV in r²SCAN, on three oxides and TiCoSb, whose gaps reach 2.2 eV, it fell short of all 14 measured coefficients, typically by a third."}, "notes": ["BoltzTraP2 interpolated the bands from 202 k-points that symmetry leaves distinct, and misses further points near the edges by about 2 meV.", "Each mass is that of one parabolic band with as many holes and the same conductivity or Seebeck coefficient.", "While one sign of carrier conducts, the coefficient depends on how the relaxation time changes with energy, and not on its length. The second set of values has scattering in proportion to the density of states, which in doped crystals missed measurements by more, nearly always falling short, and sometimes had the wrong sign.", "Doping only moves the Fermi level in the static crystal's bands, which is crude at 10²¹ per cm³. Phonon drag and polarons are left out, and whether the crystal can be so doped or so heated isn't calculated.", "The remaining notes are on the crystal's structure and ground state.", "The gap in r²SCAN is typically 20 to 30% too narrow, by our tests."], "caution": "Some of these results are doubtful; see the notes after them.", "values": {"net_doping_per_cm3": [1e+18, 1e+19, 1e+20, 1e+21], "seebeck_coefficient_microvolt_per_K": {"300 K": [598, 401, 211, 71], "600 K": [696, 498, 303, 134], "900 K": [764, 566, 369, 192]}, "seebeck_coefficient_with_scattering_by_density_of_states_microvolt_per_K": {"300 K": [543, 347, 162, 37], "600 K": [634, 436, 243, 76], "900 K": [688, 489, 293, 112]}, "conductivity_over_relaxation_time_1e18_per_ohm_m_s": {"300 K": [0.036, 0.36, 3.6, 33], "600 K": [0.034, 0.34, 3.3, 31], "900 K": [0.031, 0.31, 3.0, 28]}, "fermi_level_below_the_valence_band_top_eV": {"300 K": [-0.12, -0.05, 0.01, 0.15], "600 K": [-0.29, -0.17, -0.04, 0.13], "900 K": [-0.49, -0.31, -0.13, 0.09]}, "conductivity_mass_in_electron_masses": {"300 K": [0.77, 0.77, 0.78, 0.87], "600 K": [0.83, 0.84, 0.84, 0.91], "900 K": [0.92, 0.92, 0.93, 0.99]}, "seebeck_mass_in_electron_masses": {"300 K": [2.3, 2.3, 2.3, 2.4], "600 K": [2.4, 2.4, 2.4, 2.6], "900 K": [2.7, 2.7, 2.7, 3.0]}, "highest_power_factor_over_relaxation_time_1e10_W_per_m_K2_s": {"300 K": 19, "600 K": 55, "900 K": 100}, "doping_at_that_power_factor_per_cm3": {"300 K": 3e+20, "600 K": 1e+21, "900 K": 1e+21}, "seebeck_coefficient_at_that_power_factor_microvolt_per_K": {"300 K": 130, "600 K": 134, "900 K": 192}, "gap_of_these_bands_eV": 4.48}, "structure": {"cell": {"a": 2.903}, "sites": [["Ca", "1a", 0, 0, 0], ["O", "1b", 0.5, 0.5, 0.5]], "relaxed_in": "r²SCAN", "starting_structure": "a calculated one from the Materials Cloud three-dimensional crystals database, as copied in the data set Massive Atomic Diversity"}, "ground_state": {"method": "r²SCAN", "program": "dft", "energy_above_hull_meV_per_atom": 477, "magnetic_order": "none"}, "notes_on_the_results": {"notes": ["The bands are r²SCAN's, corrected by a fit to HSE06's own levels at 68 k-points. Near the edges the fit misses a point that is left out of it by about 1 meV, on average.", "The bands have a gap of 4.48 eV, against a gap of 3.28 eV in r²SCAN with spin–orbit coupling.", "Within 0.3 eV of their top, the valence bands have maxima at M (3 valleys). Valleys with a barrier of under 15 meV between them count as one.", "The highest power factor is sought among the dopings of 10¹⁷ to 10²¹ per cm³ that give the coefficient the carriers' own sign, and leave the Fermi level within 0.5 eV of the gap. At 600 and 900 K it is still rising at one of those limits.", "The remaining notes are on the crystal's structure and ground state.", "The crystal lies 477 meV per atom above another structure of this formula, a measured one (COD 9006712) in space group Fm-3m."]}, "run_times": {"this_property": ["r²SCAN+SOC single point with band energies, 5 runs (2 atoms, 500 k-points): from 3 s (bands at 70 k-points) to 4 s (bands at 73 k-points) on 4 vCPUs (AMD EPYC), summing to 17 s.", "Gaussian-process model of a hybrid's correction to the bands, 3 runs: 1 to 2 s each on 4 vCPUs (Intel Xeon), summing to 4 s.", "HSE06+SOC single point with band energies, 2 runs (2 atoms, 7×7×7 k-mesh, light settings): 7 s (bands at 28 k-points) and 7 s (bands at 20 k-points) on 16 vCPUs (AMD EPYC).", "BoltzTraP2, band interpolation and Boltzmann transport (2 atoms, 5 bands, 202 irreducible k-points): 10 s on 4 vCPUs (Intel Xeon).", "BoltzTraP2, band interpolation and search for valleys (2 atoms, 5 bands, 202 irreducible k-points): 6 s on 4 vCPUs (Intel Xeon).", "Together these used 6.2 vCPU-minutes."]}}